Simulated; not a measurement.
{"formula": "K2YUTe4", "space_group": "P2/m", "property": "relaxed structure and formation energy", "method": {"name": "r²SCAN+rVV10", "program": "dft", "known_error": "On compounds of Pa to Cm in our tests, with or without rVV10, it missed over 50 measured formation enthalpies by 0.07 to 0.08 eV per atom and 147 volumes by 2.2% on average. Its competing phases and elements may have used any of our builds. Put on one zero, their energies agreed within 0.13 meV per atom in nine of ten, but about one magnetic run in fifty ended in another state."}, "notes": ["A learned potential took the relaxation's first steps, and DFT finished it. No distortion of lower symmetry was looked for, except any that an order of spins or orbitals brings, so the crystal may be unstable against one.", "The hull is built from a list of measured and predicted phases of these elements, in the same method. Most of those were relaxed by a learned potential and then loosely by DFT, which in a few left the potential's cell as it was.", "In our tests the cohesive energies of 22 transition metals missed by 0.4 eV per atom on average, and a compound carries its elements' errors in proportion.", "In our tests the cohesive energies of Th to Cm missed by up to 1 eV per atom.", "A label such as K1 counts that element's sites, in the structure's order.", "The formation energy is relative to bcc K, hcp Y (ferromagnetic in r²SCAN+rVV10, unlike the real metal; the moments lower that metal by about 40 meV per Y atom), α-U and trigonal Te.", "Our list of phases has no other structure of this formula, so none was compared.", "A partly filled 5f shell has several states in r²SCAN, and a calculation can end in one that is up to 0.1 eV per atom above the lowest, with another gap and another ranking of the magnetic orders.", "The moments on uranium are the spins alone, without the orbital moment, which opposes the spin and is usually as large or larger. The real moments on uranium, and their order, may be quite different, or they may vanish.", "Uranium has no stable isotope, so this crystal is radioactive.", "r²SCAN+rVV10 can choose the wrong magnetic order, or give one to a crystal that really has none."], "caution": "Some of these results are doubtful; see the notes after them.", "structure": {"cell": {"a": 7.858, "b": 4.53, "c": 8.511, "beta": 107.86}, "sites": [["K", "1a", 0, 0, 0], ["K", "1e", 0.5, 0.5, 0], ["Y", "1f", 0, 0.5, 0.5], ["U", "1g", 0.5, 0, 0.5], ["Te", "2m", 0.2315, 0, 0.7133], ["Te", "2n", 0.2543, 0.5, 0.2833]], "relaxed_in": "r²SCAN+rVV10", "before_relaxation": {"source": "a calculated one from the Alexandria database", "space_group": "P2/m", "cell": {"a": 7.81, "b": 4.51, "c": 8.671, "beta": 107.51}, "sites": [["K", "1a", 0, 0, 0], ["K", "1e", 0.5, 0.5, 0], ["Y", "1f", 0, 0.5, 0.5], ["U", "1g", 0.5, 0, 0.5], ["Te", "2m", 0.234, 0, 0.7102], ["Te", "2n", 0.2604, 0.5, 0.2887]]}}, "values": {"formation_energy_eV_per_atom": -1.455, "energy_above_hull_meV_per_atom": 3, "cohesive_energy_eV_per_atom": 4.23, "band_gap_eV": 0.37, "gap_is_direct": true, "least_direct_gap_eV": 0.37, "density_g_per_cm3": 5.27, "volume_Å3_per_atom": 36.04, "magnetic_order": "antiferromagnetic", "kind_of_order_is_decided_in_this_method": true, "net_moment_μB_per_formula_unit": 0.0, "dimensions_of_bonding": 3, "is_polar": false, "nearest_neighbours_Å": {"Y–Te": 3.11, "U–Te": 3.17, "K–Te": 3.46}, "neighbours": {"K1": "6 Te at 3.46 Å [KTe₆ octahedron, angles 80 to 100°]", "K2": "6 Te at 3.52 Å [KTe₆ octahedron, angles 80 to 100°]", "Y": "6 Te (2 at 3.11 and 4 at 3.12 Å) [YTe₆ octahedron, angles 87 to 93°]", "U": "6 Te (4 at 3.17 and 2 at 3.18 Å) [UTe₆ octahedron, angles 87 to 93°]", "Te1": "2 Y at 3.12 Å, 1 U at 3.18 Å and 3 K (1 at 3.46 and 2 at 3.52 Å)", "Te2": "1 Y at 3.11 Å, 2 U at 3.17 Å and 3 K (2 at 3.46 and 1 at 3.52 Å)"}, "lowest_mixture_of_other_formulas": [{"formula": "KUTe2", "space_group": "R-3m", "share_of_atoms": 0.5, "formation_energy_eV_per_atom": -1.249, "structure_is_from": "Alexandria"}, {"formula": "KYTe2", "space_group": "R-3m", "share_of_atoms": 0.5, "formation_energy_eV_per_atom": -1.666, "structure_is_from": "the Materials Project"}], "energy_above_that_mixture_meV_per_atom": 3}, "notes_on_the_results": {"notes": ["Through its 6 Te, Y shares edges with 2 Y and 4 U. Through its 6 Te, U shares edges with 4 Y and 2 U. That count leaves out K.", "Its gap is called direct or indirect in the zone of the magnetic cell, which is twice as large as the crystal's primitive cell and folds its bands. Spin–orbit coupling, which is left out, splits the 5f bands of uranium, and may change the band gap markedly.", "Its bands and formation energy have no values with spin–orbit coupling, since the further runs for that didn't find the crystal's gap again, even without the coupling. In r²SCAN+rVV10 their gaps are 0.17 eV with it and 0.49 eV without it, on their own k-mesh.", "In r²SCAN+rVV10, a gap as narrow as this crystal's is often half the real one, or less."]}, "run_times": {"relaxation_and_ground_state": ["The learned potential PET-OMat, first guess at the structure, which DFT may not use (8 atoms): 8 s on 4 vCPUs (Intel Xeon).", "r²SCAN+rVV10 single point, 7 runs (8 atoms, spin-polarised): from 2.7 min (54 k-points, light settings) to 14 min (32 k-points) on 4 vCPUs (Intel Xeon), summing to 44 min.", "r²SCAN+rVV10 single point, 8 runs (spin-polarised): from 27 s to 3.8 min (both of those: 16 atoms, 24 k-points, light settings) on 16 vCPUs (Intel Xeon), summing to 18 min.", "r²SCAN+rVV10 relaxation, 4 runs (spin-polarised): from 2.5 min (16 atoms, 64 k-points, 2 steps) to 5.5 min (8 atoms, 72 k-points, 7 steps) on 16 vCPUs, summing to 16 min.", "r²SCAN+rVV10 relaxation (16 atoms, 72 k-points, spin-polarised, 4 steps): 10 min on 32 vCPUs (Intel Xeon).", "r²SCAN+rVV10 single point (8 atoms, 48 k-points, light settings): 13 s on 4 vCPUs (Intel Xeon).", "r²SCAN+rVV10 single point with band energies, 3 runs (16 atoms, spin-polarised): from 5.1 min (72 k-points, bands at 10 k-points) to 9.6 min (72 k-points, bands at 81 k-points) on 16 vCPUs (Intel Xeon), summing to 20 min.", "r²SCAN+rVV10+SOC single point with band energies, 2 runs (16 atoms, 24 k-points): 35 min (with a search for the band edges over many further k-points) and 39 min (bands at 10 k-points) on 16 vCPUs.", "Together these used 43 vCPU-hours."]}}